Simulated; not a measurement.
{"formula": "NaAc2OsO6", "space_group": "P2_1/c", "property": "altermagnetism and spin splitting", "method": {"name": "r²SCAN", "program": "dft", "known_error": "Its classing of a given order agreed with a second analysis for all 137 antiferromagnets in our tests, so it is as sure as the calculated order and structure."}, "notes": ["These values belong to the calculated collinear order, which may well not be the real one, and another order would have others.", "The values leave out spin–orbit coupling.", "The remaining notes are on the crystal's structure and ground state.", "With spin–orbit coupling a gap in r²SCAN is usually too narrow, so it needn't be nearer the real one than the gap without.", "The magnetic orders were compared without spin–orbit coupling, which is strong on Os, and can change which is lowest.", "r²SCAN can choose the wrong magnetic order, or give one to a crystal that really has none."], "caution": "The crystal's structure or ground state is in some doubt; see the notes after the results.", "values": {"is_altermagnet": false, "largest_spin_moment_within_a_sphere_μB": 1.37, "best_other_order_less_best_altermagnet_meV_per_magnetic_atom": -0.8}, "structure": {"cell": {"a": 5.771, "b": 5.951, "c": 10.022, "beta": 125.08}, "sites": [["Na", "2a", 0, 0, 0], ["Ac", "4e", 0.2387, 0.0514, 0.749], ["Os", "2d", 0.5, 0, 0.5], ["O", "4e", 0.1818, 0.1857, 0.4585], ["O", "4e", 0.2692, 0.7266, 0.4512], ["O", "4e", 0.3538, 0.0276, 0.2685]], "relaxed_in": "r²SCAN", "starting_structure": "a calculated one from the Alexandria database"}, "ground_state": {"method": "r²SCAN", "program": "dft", "energy_above_hull_meV_per_atom": 0, "magnetic_order": "antiferromagnetic"}, "notes_on_the_results": {"notes": ["In the calculated order, spins are opposed in all of the Os–Os pairs at 5.77 Å and in half at 5.83 Å. The real crystal's pattern can be another.", "It isn't an altermagnet, since a translation takes one spin's atoms to the other's, which makes the two spins' bands the same at every k-point. Of the orders that were searched, the best altermagnet lies 0.8 meV per Os higher. That compares the best order of each sort on the structure and k-points of the search's rougher runs, and so leaves out what each gains by relaxing. The two oppose about the same shares of the near pairs of spins, so a list of orders by those shares may show them as one.", "The remaining notes are on the crystal's structure and ground state.", "The ground state's band edges weren't searched for again with spin–orbit coupling, so its gap with that may be too wide.", "Without a U, the gap in r²SCAN of a compound with moments on an open d shell can be several times too narrow."]}}